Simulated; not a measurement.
{"formula": "Rb3Bi2Br3Cl6", "space_group": "P321", "property": "Bader charges", "method": {"name": "r²SCAN+rVV10, with Bader's analysis of the density", "program": "our DFT code", "known_error": "In our tests on over 100 crystals, our DFT code's and VASP's mean charges of an element differed by 0.01 e in the median, and by about 0.3 e at most, in perchlorates, where our DFT code's match a calculation with all the electrons."}, "notes": ["A Bader charge is not an oxidation state: in a salt it's usually smaller, and in an alloy it also counts how the atoms share the space.", "Our own script averages the atoms' charges, and gives any maximum of the density on a bond between two like atoms of a non-metal or metalloid to those atoms.", "The values leave out spin–orbit coupling.", "The remaining notes are on the crystal's structure and ground state.", "Without spin–orbit coupling, the gap in r²SCAN+rVV10 of a compound of Pb, Bi or Po can be far wider than the real one, as it is in PbTe and Bi₂Te₃.", "With spin–orbit coupling a gap in r²SCAN+rVV10 is usually too narrow, so it needn't be nearer the real one than the gap without."], "caution": "The crystal's structure or ground state is in some doubt; see the notes after the results.", "values": {"mean_charges_e": {"Rb": 0.9, "Bi": 1.64, "Br": -0.68, "Cl": -0.65}, "mean_basin_volumes_Å3": {"Rb": 32.1, "Bi": 20.4, "Br": 40.6, "Cl": 37.0}}, "structure": {"cell": {"a": 7.655, "c": 9.522}, "sites": [["Rb", "1a", 0, 0, 0], ["Rb", "2d", "1/3", "2/3", 0.3529], ["Bi", "2d", "1/3", "2/3", 0.7996], ["Br", "3e", 0.4458, 0, 0], ["Cl", "6g", 0.1385, 0.7994, 0.6548]], "relaxed_in": "r²SCAN+rVV10", "starting_structure": "a calculated one, made by putting other elements into a structure from the Materials Project or the Crystallography Open Database and relaxing it with the learned potential PET-OMat"}, "ground_state": {"method": "r²SCAN+rVV10", "program": "our DFT code", "energy_above_hull_meV_per_atom": 51, "magnetic_order": "none"}, "notes_on_the_results": {"notes": ["The remaining notes are on the crystal's structure and ground state.", "The crystal's relaxation moved far from the starting structure."]}, "run_times": {"this_property": ["Our DFT code, r²SCAN+rVV10 single point with Bader charges (14 atoms, 100 k-points): 33 s on 4 vCPUs (Intel Xeon)."]}}